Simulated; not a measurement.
{"formula": "ZrNbMn", "space_group": "I4mm", "property": "optical response and colour of a metal", "method": {"name": "r²SCAN", "program": "dft", "known_error": "In our tests on 21 metals, its reflectance near 633 nm missed the measured one by 4 percentage points in the median, but by 19 to 28 in copper, TiN and AuAl₂, and in an earlier test by 38 in VN."}, "notes": ["The spectrum is that of independent particles, without local fields or spin–orbit coupling. The free electrons' damping isn't calculated, but taken as 0.1 eV. The transitions between bands are smeared by 0.1 eV, and their lifetimes, which would smooth peaks and dips, are left out.", "A reflectance is a flat surface's at normal incidence, and the colour is that of its mirror reflection in daylight. They and ε are means over polarisations. The film is free-standing and has that mean ε, and the sunlight is AM1.5G. The sphere is far smaller than the wavelength, and a value for a range is a mean over photon energy.", "These are the figures of the magnetic order that is given, and can change much with that order. The plasma energy and colour can be far off if the moments are false.", "The lowest plasmon is taken as the first energy at which ε₁ rises through zero with an ε₂ under 2, or under 5 if that zero is sharp. The strongest peak of energy loss can lie far higher. Over 8 eV ε₁ often grazes zero, so the plasmon can be many eV wide, and another zero could have counted. Its energy hasn't been tested against measurement.", "The remaining notes are on the crystal's structure and ground state.", "r²SCAN can give a metal moments that are too large, or that the real one lacks, and can choose the wrong order.", "r²SCAN's large moments on Mn made several metals' volumes over 5% too large in our tests."], "caution": "The crystal's structure or ground state is in some doubt; see the notes after the results.", "structure": {"cell": {"a": 3.3, "c": 10.238}, "sites": [["Zr", "2a", 0, 0, 0], ["Nb", "2a", 0, 0, 0.3154], ["Mn", "2a", 0, 0, 0.6906]], "relaxed_in": "r²SCAN", "starting_structure": "a calculated one from the Alexandria database"}, "values": {"unscreened_plasma_energy_of_free_electrons_eV": 3.56, "least_unscreened_plasma_energy_over_polarisations_eV": 2.7, "polarisation_of_plasmon_and_onset": "across c", "lowest_plasmon_eV": 17.77, "interband_onset_eV": null, "reflectance_percent": {"450 nm": 54, "550 nm": 57, "633 nm": 62, "650 nm": 63}, "permittivity_at_633_nm": {"ε1": -6.1, "ε2": 26}, "interband_ε2": {"0.5 eV": 56, "0.75 eV": 59, "1 eV": 62, "1.25 eV": 49, "1.5 eV": 39, "2 eV": 25, "3 eV": 16, "5 eV": 12}, "plasmonic_quality_−ε1/ε2_at_633_nm": 0.23, "colour_CIELAB": {"L*": 81, "a*": 3, "b*": 4, "C*": 5}, "sunlight_absorbed_by_an_opaque_piece_percent": 37, "daylight_through_a_10_nm_film_percent": 20, "width_of_hyperbolic_range_eV": 0.0, "absorption_of_a_small_sphere_in_water_um2_per_um3": {"400 to 700 nm": 13, "700 to 1350 nm": 3.4}, "mean_interband_ε2_from_800_to_2500_nm": 54}, "ground_state": {"method": "r²SCAN", "program": "dft", "energy_above_hull_meV_per_atom": 162, "magnetic_order": "ferrimagnetic", "kind_of_order_is_decided_in_this_method": false}, "notes_on_the_results": {"notes": ["The free electrons' plasma energy is 3.56 eV (3.9 across c and 2.7 along c). The plasmon is given for light polarised across c, where the crystal conducts best. That polarisation's ε₁ first rises through zero at 0.43 eV, but with an ε₂ of 63 that is too damped to count as a plasmon. The lowest zero that is sharp, or has little loss, is the plasmon at 17.77 eV.", "Up to 8 eV, the mean ε₂ of the transitions between bands has local peaks of 63 at 0.7 eV and 15 at 4.6 eV. For light polarised across c, the ε₂ of the transitions between bands is already over 1 at 0.3 eV, the lowest energy that is looked at, so no onset is given. A clear window, in which it stays under 1 just above the plasmon, is looked for only where the plasmon lies under 5 eV.", "Between 0.5 and 5 eV, a small sphere of it in water absorbs with its most prominent peak at 3.96 eV, where its cross-section for each volume is 35 μm² per μm³ and ε is −2.4 + 11i for the polarisation that absorbs most. By 5 eV that cross-section has risen further, to 43. The sphere's plasmon needs ε₁ near −3.5 and a small ε₂.", "From 2.87 eV to 3.43 eV, ε₁ is negative for one polarisation and positive for another, and that is the widest of several such stretches. But to count as hyperbolic it has to be larger in size than ε₂ in both, and no such range is 0.05 eV wide. Within that stretch it comes nearest at 3.18 eV, where ε is −3.1 + 15i across c and 3.1 + 15i along c.", "The remaining notes are on the crystal's structure and ground state.", "The magnetic order is undecided, since the lowest states are too close to rank with confidence."]}, "run_times": {"this_property": ["r²SCAN single point with independent-particle optics (3 atoms, 4,096 k-points, 54 bands, k·p interpolation between the k-points, spin-polarised): 3.2 min on 4 vCPUs (Intel Xeon)."]}}